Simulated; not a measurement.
{"formula": "Fr2AgCmBr6", "space_group": "Fm-3m", "property": "band gap", "method": {"name": "HSE06, without phonons or spin–orbit coupling, but for the values that name the coupling", "program": "dft", "known_error": "We have no test on such magnets, and in our tests on four magnetic dioxides of actinides HSE06 missed the measured gap by 0.3 eV on average."}, "notes": ["Whether the gap is direct is judged in the zone of the magnetic cell, which is twice as large as the crystal's primitive cell and folds its bands.", "That is with the moments along c, and is only an estimate, since a magnet's band edges may be other states in the two methods.", "The remaining notes are on the crystal's structure and ground state.", "Nearly all the compounds of Cm and Fr from which the hull is built are copies of like elements' compounds, so a missing competing phase is likelier than usual.", "r²SCAN+rVV10 can choose the wrong magnetic order, or give one to a crystal that really has none."], "caution": "The crystal's structure or ground state is in some doubt; see the notes after the results.", "values": {"band_gap_eV": 4.09, "gap_type": "indirect", "least_direct_gap_eV": 4.71, "band_gap_with_spin_orbit_eV": 3.86}, "structure": {"cell": {"a": 11.294}, "sites": [["Fr", "8c", 0.25, 0.25, 0.25], ["Ag", "4a", 0, 0, 0], ["Cm", "4b", 0.5, 0.5, 0.5], ["Br", "24e", 0.2494, 0, 0]], "relaxed_in": "r²SCAN+rVV10", "starting_structure": "a guess, made by putting other elements into another crystal's structure, with its cell estimated from like compounds, by learned potentials and a fit to DFT's volumes"}, "ground_state": {"method": "r²SCAN+rVV10", "program": "dft", "energy_above_hull_meV_per_atom": 0, "band_gap_eV": 2.89, "band_gap_with_spin_orbit_eV": 2.66, "magnetic_order": "antiferromagnetic", "kind_of_order_is_decided_in_this_method": false}, "notes_on_the_results": {"notes": ["The gap with spin–orbit coupling is HSE06's, less the 0.23 eV that the coupling takes from the gap in r²SCAN+rVV10 on this structure.", "The remaining notes are on the crystal's structure and ground state.", "The magnetic order is undecided, since the lowest states are too close to rank with confidence. The spins lie 8.0 Å or more apart and hardly couple, so they would be paramagnetic at all but the lowest temperatures."]}, "run_times": {"this_property": ["HSE06 single point with band energies (20 atoms, 8 k-points, bands at 2 k-points, spin-polarised): 5.9 min on 32 vCPUs (Intel Xeon)."]}}